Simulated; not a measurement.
{"formula": "CaMn(PO4)2", "space_group": "P-3", "property": "electronic permittivity and Born charges", "method": {"name": "HSE06 perturbation theory, with the ions held, on the structure from r²SCAN+U (U = 1.7 eV on Mn), in its magnetic order", "program": "dft", "known_error": "In our tests of HSE06 on 15 magnetic insulators, beside four in which it gave no value or didn't finish, the electronic permittivity was typically 6% from the measured one, and no crystal's mean error was much over 10%, except in two compounds of Eu, whose values were 20 and 51% too high."}, "notes": ["The indices and the reflectance, at normal incidence, hold well below the gap and above the vibrations, and the polarisability is by Clausius and Mossotti's relation. A single permittivity is a mean over directions, and the single index and the reflectance follow from the mean electronic permittivity. The principal indices are listed lowest first, and the birefringence is their spread.", "Tensors have x along a and y in the plane of a and b, and a Born tensor is that of the atom at its site's listed position, with a row for each direction of the field. An element's sites are numbered in the structure's order.", "The structure's stability wasn't tested in HSE06.", "The remaining notes are on the crystal's structure and ground state.", "In our tests on oxides, the gap in r²SCAN with a U missed measured ones by 0.5 eV on average, and was about as often too wide as too narrow.", "r²SCAN+U can choose the wrong magnetic order, or give one to a crystal that really has none."], "caution": "The crystal's structure or ground state is in some doubt; see the notes after the results.", "values": {"electronic_permittivity": 3.78, "refractive_index": 1.94, "principal_refractive_indices": [1.918, 1.957, 1.957], "birefringence": 0.04, "reflectance_below_the_gap": 0.103, "electronic_polarisability_Å3_per_formula_unit": 15.4, "electronic_permittivity_tensor": [[3.83, 0, 0], [0, 3.83, 0], [0, 0, 3.68]], "born_charges_e": [{"site": "Ca", "mean": 2.65, "tensor": [[2.41, 0, 0], [0, 2.41, 0], [0, 0, 3.12]]}, {"site": "Mn", "mean": 4.36, "tensor": [[4.74, 0.64, 0], [-0.64, 4.74, 0], [0, 0, 3.6]]}, {"site": "P", "mean": 4.37, "tensor": [[4.76, -1.26, 0], [1.26, 4.76, 0], [0, 0, 3.6]]}, {"site": "O1", "mean": -1.87, "tensor": [[-1.62, 0.21, 0], [-0.21, -1.62, 0], [0, 0, -2.38]]}, {"site": "O2", "mean": -2.0, "tensor": [[-1.06, 0.15, -0.1], [-0.33, -3.42, 1.12], [0.04, 0.93, -1.53]]}]}, "structure": {"cell": {"a": 4.737, "c": 6.89}, "sites": [["Ca", "1a", 0, 0, 0], ["Mn", "1b", 0, 0, 0.5], ["P", "2d", "1/3", "2/3", 0.2615], ["O", "2d", "1/3", "2/3", 0.0428], ["O", "6g", 0.0513, 0.3343, 0.3316]], "relaxed_in": "r²SCAN+U (U = 1.7 eV on Mn)", "starting_structure": "a calculated one from the Alexandria database"}, "ground_state": {"method": "r²SCAN+U", "program": "dft", "energy_above_hull_meV_per_atom": 45, "magnetic_order": "ferromagnetic", "kind_of_order_is_decided_in_this_method": false}, "notes_on_the_results": {"notes": ["The remaining notes are on the crystal's structure and ground state.", "The crystal lies 45 meV per atom above another structure of this formula, one from OQMD in space group C2/m.", "The magnetic order is undecided, since the lowest states are too close to rank with confidence.", "The gap depends on the order: in r²SCAN+U and on the same k-points, another state, with opposed spins and no net moment, has a gap that is 0.06 eV wider."]}, "run_times": {"this_property": ["HSE06 single point (12 atoms, 36 k-points, spin-polarised): 8 s on 16 vCPUs (AMD EPYC).", "HSE06 DFPT permittivity and Born charges with their ground state (12 atoms, 36 k-points, further k-points of its own for the field's response, spin-polarised): 72 s on 16 vCPUs (AMD EPYC).", "Together these used 21 vCPU-minutes."]}}